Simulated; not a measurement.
{"formula": "Sc2O(TeO3)2", "space_group": "C2/c", "property": "electronic permittivity and Born charges", "method": {"name": "HSE06 perturbation theory, with the ions held, on the structure from r²SCAN", "program": "dft", "known_error": "In our tests of HSE06 on 19 crystals without moments, the electronic permittivity was typically 2% from the measured one, and at worst 35% too low."}, "notes": ["The indices and the reflectance, at normal incidence, hold well below the gap and above the vibrations, and the polarisability is by Clausius and Mossotti's relation. A single permittivity is a mean over directions, and the single index and the reflectance follow from the mean electronic permittivity. The principal indices are listed lowest first, and the birefringence is their spread.", "Tensors have x along a and y in the plane of a and b, and a Born tensor is that of the atom at its site's listed position, with a row for each direction of the field. An element's sites are numbered in the structure's order.", "The values leave out spin–orbit coupling.", "The remaining notes are on the crystal's structure and ground state.", "The gap in r²SCAN is typically 20 to 30% too narrow, by our tests."], "caution": "Some of these results are doubtful; see the notes after them.", "structure": {"cell": {"a": 9.273, "b": 8.039, "c": 9.933, "beta": 115.13}, "sites": [["Sc", "8f", 0.131, 0.0734, 0.4396], ["Te", "8f", 0.2154, 0.2549, 0.8009], ["O", "4e", 0, 0.9455, 0.25], ["O", "8f", 0.0992, 0.118, 0.0732], ["O", "8f", 0.1942, 0.4296, 0.0786], ["O", "8f", 0.2209, 0.2846, 0.3563]], "relaxed_in": "r²SCAN", "starting_structure": "a calculated one from the Alexandria database"}, "values": {"electronic_permittivity": 3.76, "refractive_index": 1.94, "principal_refractive_indices": [1.908, 1.934, 1.971], "birefringence": 0.063, "reflectance_below_the_gap": 0.102, "electronic_polarisability_Å3_per_formula_unit": 19.2, "electronic_permittivity_tensor": [[3.69, 0, -0.1], [0, 3.74, 0], [-0.1, 0, 3.84]], "born_charges_e": [{"site": "Sc", "mean": 3.95, "tensor": [[3.85, 0.1, -0.28], [-0.31, 3.93, 0.69], [-0.37, 0.26, 4.07]]}, {"site": "Te", "mean": 3.79, "tensor": [[3.76, 1.71, 0.05], [1.54, 3.72, 0.43], [0.16, 0.64, 3.89]]}, {"site": "O1", "mean": -2.74, "tensor": [[-2.61, 0, -0.57], [0, -2.91, 0], [-0.98, 0, -2.7]]}, {"site": "O2", "mean": -2.37, "tensor": [[-2.88, -0.66, -0.6], [-1.36, -2.08, -1.06], [-0.44, -0.94, -2.14]]}, {"site": "O3", "mean": -1.84, "tensor": [[-1.58, -0.76, 0.3], [-0.38, -2.25, 0.31], [0.07, 0.4, -1.69]]}, {"site": "O4", "mean": -2.17, "tensor": [[-1.84, -0.42, 0.81], [-0.52, -1.87, -0.3], [1.07, -0.42, -2.78]]}]}, "ground_state": {"method": "r²SCAN", "program": "dft", "energy_above_hull_meV_per_atom": 80, "magnetic_order": "none"}, "notes_on_the_results": {"notes": ["The structure's stability wasn't tested in HSE06. In r²SCAN a vibration at Γ is imaginary, at 52i cm⁻¹."]}, "run_times": {"this_property": ["HSE06 single point (22 atoms, 9 k-points): 14 s on 16 vCPUs (Intel Xeon).", "HSE06 DFPT permittivity and Born charges with their ground state (22 atoms, 9 k-points, further k-points of its own for the field's response): 96 s on 16 vCPUs (Intel Xeon).", "Together these used 29 vCPU-minutes."]}}